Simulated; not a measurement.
{"formula": "EuOs4Sb12", "space_group": "Im-3", "property": "sound speeds, the Debye temperature, and rough estimates of the thermal conductivity", "method": {"name": "Christoffel's equation for sound, starting from the crystal as relaxed in r²SCAN+rVV10", "program": "dft", "run_in": "r²SCAN+rVV10", "by_quantity": ["Debye temperature, longitudinal speed of sound, transverse speed of sound: r²SCAN+rVV10, from the elastic constants"], "in_general": "The elastic constants, from strained cells in the ground state's own method, give the speeds and the Debye temperature. Cahill's model gives the conductivity of a glass, and Slack's formula a rough one for the crystal, with no scattering calculated and the anharmonicity guessed from Poisson's ratio. In our test on 51 measured crystals, with r²SCAN's elastic constants, Slack's was typically off by a factor of 2.6, either way. The ground state's own program gives the stresses. Our own scripts fit the elastic constants to them, and apply the published formulas."}, "values": {"longitudinal_sound_speed_of_a_polycrystal_in_km/s": 4.39, "shear_sound_speed_of_a_polycrystal_in_km/s": 2.41, "Debye_mean_of_the_sound_speeds_in_km/s": 2.67, "highest_sound_speed_in_any_direction_in_km/s": 4.75, "lowest_sound_speed_in_any_direction_in_km/s": 2.14, "acoustic_impedance_of_a_polycrystal_in_MRayl": 42.5, "Debye_temperature_from_the_elastic_constants_in_K": 276, "least_lattice_thermal_conductivity_at_300_K_by_Cahill's_model_in_W/(m_K)": 0.58, "lattice_thermal_conductivity_at_300_K_by_Slack's_formula_in_W/(m_K)": null}, "structure": {"cell": {"a": 9.336}, "sites": [["Eu", "2a", 0, 0, 0], ["Os", "8c", 0.25, 0.25, 0.25], ["Sb", "24g", 0, 0.1567, 0.3409]], "relaxed_in": "r²SCAN+rVV10", "starting_structure": "a calculated one from the Materials Project"}, "notes_on_the_results": {"notes": ["Sound, from the elastic constants by the DFT code's r²SCAN+rVV10: in a polycrystal 4.39 km/s lengthwise and 2.41 in shear, from a bulk modulus of 111 GPa, a shear modulus of 56.4 GPa and a density of 9.69 g/cm³. Its acoustic impedance is 42.5 MRayl.", "The three waves' speeds in km/s are 4.75, 2.14 and 2.14 along a. Over all directions they range from 2.14 to 4.75.", "Debye temperature: 276 K, from a mean speed of 2.67 km/s, which is over the single crystal's directions and weights the slowest waves most.", "Cahill's model gives 0.58 W/(m K) at 300 K for the conductivity that its lattice would have as a glass, which is roughly the least that it could have.", "In r²SCAN+rVV10 it is a metal, whose electrons carry and scatter heat, so Slack's estimate is left out."]}, "run_times": {"this_calculation": ["r²SCAN+rVV10 relaxation in a fixed cell for the elastic constants, 3 runs (17 atoms, 9×9×9 k-mesh, spin-polarised): from 2.6 min (3 steps) to 33 min (6 steps) on 16 vCPUs, summing to 48 min."]}}